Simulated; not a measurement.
{"formula": "BaTiO3", "space_group": "C222_1", "property": "second-order optical susceptibility", "method": {"name": "r²SCAN perturbation theory to third order, for the electrons at low frequency with the ions held", "program": "The DFT code, with our own scripts for the figures over directions", "known_error": "In our tests on 17 crystals with gaps over 1.5 eV in r²SCAN, a main entry was typically 15% from the one measured with infrared light and at worst 3 times it, in NaNO₂, and small entries were far rougher."}, "notes": ["The response has local fields but no excitons, and keeps r²SCAN's own gap, which is about 2.5 eV on its k-mesh, though a mesh can miss the band edges.", "d is half of χ⁽²⁾, in Voigt's notation with x, y and z along a, b and c. Symmetry, and Kleinman's at low frequency, gives the entries that aren't listed, and all change sign in the inverted crystal.", "A powder's d is Kurtz and Perry's root mean square over orientations, which ignores phase matching. The largest d is a size, without its sign.", "Miller's ratio is the powder's d over the cube of the mean linear susceptibility.", "The remaining notes are on the crystal's structure and ground state.", "The crystal lies 6 meV per atom above another structure of this formula, a measured one (COD 9016624) in space group R3m.", "A real form can lie above another if it is made at high pressure or temperature. DFT can also misrank two forms, as r²SCAN puts rutile above anatase, and hcp Co above bcc.", "The gap in r²SCAN is typically 20 to 30% too narrow, by our tests."], "caution": "Some of these results are doubtful; see the notes after them.", "values": {"powder_d_pm_per_V": 1.01, "largest_d_with_pump_and_harmonic_polarised_alike_pm_per_V": 1.39, "light_polarised_for_that_d": "at θ = 55° from z and φ = 45° from x", "d_pm_per_V": {"d14": 1.2}, "refractive_indices_for_light_polarised": {"along a": 2.215, "along b": 2.272, "along c": 2.334}, "miller_ratio_pm_per_V": 0.014}, "measured": ["Measured on BaTiO3 (P4mm): refractive index 2.43 (single crystal, at 600 nm, in the basal plane).", "Measured on BaTiO3 (P4mm): refractive index 2.4 (at 500 nm, along c).", "Measured on BaTiO3 (phase not stated): refractive index 2.44 (single crystal, at 550 nm, in the basal plane, tetragonal 4mm).", "Measured on BaTiO3 (P4mm): refractive index 2.42 (at 514 nm, along c).", "Measured on BaTiO3 (P4mm): refractive index 2.4 (single crystal, at 633 nm, in the basal plane).", "Measured on BaTiO3 (tetragonal, P4mm): refractive index 2.36 (single crystal, along c, 293 K, undoped)."], "structure": {"cell": {"a": 5.764, "b": 9.914, "c": 13.987}, "sites": [["Ba", "4b", 0, 0.0009, 0.25], ["Ba", "8c", 0.0146, 0.3343, 0.0966], ["Ti", "4a", 0.0271, 0, 0], ["Ti", "8c", 0.0237, 0.3314, 0.8461], ["O", "4b", 0, 0.5208, 0.25], ["O", "8c", 0.0004, 0.1644, 0.9196], ["O", "8c", 0.2244, 0.2557, 0.7532], ["O", "8c", 0.2473, 0.0822, 0.0806], ["O", "8c", 0.2489, 0.0844, 0.4191]], "relaxed_in": "r²SCAN", "starting_structure": "a calculated one from the Materials Project"}, "ground_state": {"method": "r²SCAN", "program": "dft", "energy_above_hull_meV_per_atom": 6, "magnetic_order": "none"}, "notes_on_the_results": {"notes": ["A polar vibration, at 16i cm⁻¹, is too near zero to tell whether the crystal would distort."]}, "run_times": {"this_property": ["r²SCAN DFPT Raman tensors and χ⁽²⁾ with their ground state (30 atoms, 32 k-points, further k-points of its own for the field's response): 4.0 min on 16 vCPUs (AMD EPYC)."]}}